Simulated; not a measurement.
{"formula": "Ti3SnO8", "space_group": "P2", "property": "orbital make-up of the electronic states", "method": {"name": "r²SCAN, with Löwdin's projections of the states", "program": "our DFT code", "known_error": "In our tests on 61 crystals, our DFT code and VASP agreed within 0.05 eV on a centre and 1 point on a share nine times in ten, but another choice of orbitals often changes a share by 10 to 60% of itself, and typically moves a centre by 0.1 eV, or by 0.3 for an early metal's d and 0.7 for a metal's p."}, "notes": ["Our DFT code projects the states on free atoms' orbitals, made orthogonal by Löwdin's method, and our own script averages over energy, so counts and shares are approximate.", "A shell's centre is the mean energy of the middle 80% of its filled states, over all its element's atoms, and its marks are the means around their 10% and 90% points. Its count includes its share of the bonds, so a formally empty shell has one too.", "What a shell has below the lowest energy that is counted, as in the 2s bands of N, O and F, is left out, so its count can be short.", "Energies are from the valence-band top, and states are counted down to −12 eV, or −17 for Sn 5s. A shell may have gaps between its marks, so its centre is a mean and needn't be a level. Weight in a distant band can pull a mark far out, and the centre too.", "The shares of the highest filled and the lowest empty state are means over any states that are degenerate with them. Those within 0.3 eV can differ, since a flatter band nearby can outweigh that state.", "The rest of the states lies in shells that aren't named, such as most elements' outer s, or in no orbital, as between the atoms. Most metals' empty p shells aren't projected on, so their neighbours' counts and shares take in part of that weight.", "These states are calculated without spin–orbit coupling, which would split Sn 5p.", "The remaining notes are on the crystal's structure and ground state.", "The gap in r²SCAN is typically 20 to 30% too narrow, by our tests."], "structure": {"cell": {"a": 4.599, "b": 5.589, "c": 4.97, "beta": 90.49}, "sites": [["Ti", "1a", 0, 0, 0], ["Ti", "1b", 0, 0.658, 0.5], ["Ti", "1c", 0.5, 0.5131, 0], ["Sn", "1d", 0.5, 0.1578, 0.5], ["O", "2e", 0.2188, 0.9296, 0.6772], ["O", "2e", 0.2324, 0.7054, 0.175], ["O", "2e", 0.2651, 0.2091, 0.155], ["O", "2e", 0.2694, 0.4453, 0.6739]], "relaxed_in": "r²SCAN", "starting_structure": "a calculated one from the Alexandria database"}, "values": {"filled_shells": {"Ti 3d": {"electrons_per_atom": 1.9, "centre_eV": -3.08, "lower_mark_eV": -4.7, "upper_mark_eV": -1.1}, "Sn 5s": {"electrons_per_atom": 0.6, "centre_eV": -6.39, "lower_mark_eV": -6.6, "upper_mark_eV": -4.2}, "Sn 5p": {"electrons_per_atom": 0.8, "centre_eV": -4.04, "lower_mark_eV": -4.8, "upper_mark_eV": -1.9}, "O 2p": {"electrons_per_atom": 4.9, "centre_eV": -2.3, "lower_mark_eV": -4.5, "upper_mark_eV": -0.5}}, "shares_within_0.3_eV_of_the_valence_band_top_percent": {"O 2p": 95, "Ti 3d": 3, "the rest": 1}, "shares_within_0.3_eV_of_the_conduction_band_bottom_percent": {"Ti 3d": 87, "Sn 5s": 6, "O 2p": 5, "the rest": 2}, "shares_of_the_highest_filled_state_percent": {"O 2p": 98, "Ti 3d": 1, "the rest": 1}, "shares_of_the_lowest_empty_state_percent": {"Ti 3d": 79, "Sn 5s": 11, "O 2p": 8, "the rest": 2}}, "ground_state": {"method": "r²SCAN", "program": "our DFT code", "energy_above_hull_meV_per_atom": 23, "magnetic_order": "none"}, "run_times": {"this_property": ["Our DFT code, r²SCAN single point with density of states (12 atoms, 150 k-points, 1,320-point k-mesh for the density of states): 33 s on 16 vCPUs (AMD EPYC)."]}}